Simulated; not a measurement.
{"formula": "MnFeSe2", "space_group": "P-4m2", "property": "band gap", "method": {"name": "HSE06, without phonons or spin–orbit coupling", "program": "dft", "known_error": "In our tests on 44 magnetic insulators of 3d metals, HSE06 missed the measured gap, mostly an edge of absorption, by 0.7 eV on average, and was usually too wide."}, "notes": ["Whether the gap is direct is judged in the zone of the magnetic cell, which is 4 times as large as the crystal's primitive cell and folds its bands.", "HSE06 can open a false gap in a magnetic chalcogenide, pnictide or intermetallic compound of V, Cr, Fe, Co or Ni that is really a metal, or make a real gap far too wide: in one of our tests three times the measured one.", "The remaining notes are on the crystal's structure and ground state.", "r²SCAN's large moments can open a gap in a chalcogenide or pnictide of Fe, Co or Ni that is really a metal, as FeSe is, though a real gap may also be over twice as wide.", "r²SCAN+rVV10 can choose the wrong magnetic order, or give one to a crystal that really has none."], "caution": "The crystal's structure or ground state is in some doubt; see the notes after the results.", "structure": {"cell": {"a": 3.998, "c": 5.512}, "sites": [["Mn", "1a", 0, 0, 0], ["Fe", "1b", 0.5, 0.5, 0], ["Se", "2g", 0, 0.5, 0.2641]], "relaxed_in": "r²SCAN+rVV10", "starting_structure": "a calculated one from the Alexandria database"}, "values": {"band_gap_eV": 1.95, "gap_type": "direct", "least_direct_gap_eV": 1.95}, "ground_state": {"method": "r²SCAN+rVV10", "program": "dft", "energy_above_hull_meV_per_atom": 87, "band_gap_eV": 0.5, "magnetic_order": "antiferromagnetic"}, "notes_on_the_results": {"notes": ["The remaining notes are on the crystal's structure and ground state.", "The crystal's relaxation moved far from the starting structure.", "In its magnetic order, a distortion strains the crystal by up to 1.7% and shifts atoms by up to 0.07 Å, which is averaged out in the structure that is given."]}, "run_times": {"this_property": ["HSE06 single point with band energies (16 atoms, 24 k-points, bands at 5 k-points, spin-polarised): 74 s on 16 vCPUs (AMD EPYC)."]}}